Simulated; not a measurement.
{"formula": "PaI4F", "space_group": "I4/m", "property": "spin–orbit splittings at the band edges", "method": {"name": "r²SCAN with spin–orbit coupling", "program": "dft", "known_error": "In our tests on 11 semiconductors with no atom heavier than tellurium, r²SCAN's split-off energies were typically 5% under the measured ones (in Carrier and Wei, arXiv:cond-mat/0403409), while its gaps are usually too narrow, and its spin splittings have had only one test against measurement (Sakano et al., arXiv:1205.3005)."}, "notes": ["The bands, and so the gap, were made self-consistent with spin–orbit coupling, with no atom moved.", "The crystal has an inversion, which with time reversal keeps every level twofold, so no band's spins are split.", "Coordinates of k are in the reciprocal axes of the conventional cell.", "The remaining notes are on the crystal's structure and ground state.", "Few compounds of Pa have been made, so a missing competing phase is likelier than usual.", "Where empty 5f levels set the gap, that in r²SCAN+rVV10 can be far narrower than a hybrid functional's, and we haven't tested it against measurement.", "With spin–orbit coupling a gap in r²SCAN+rVV10 is usually too narrow, so it needn't be nearer the real one than the gap without."], "values": {"r²SCAN_gap_without_the_coupling_eV": 1.35, "r²SCAN_gap_with_the_coupling_eV": 1.1, "valence_top_at": "near k = (0.08, 0.63, 0)", "conduction_bottom_at": "zone-boundary point k = (0.5, 0.5, 0.5)", "valence_spin_splitting_meV": 0, "valence_spin_splitting_coefficient_α_eV_Å": 0, "conduction_spin_splitting_meV": 0, "conduction_spin_splitting_coefficient_α_eV_Å": 0}, "structure": {"cell": {"a": 10.304, "c": 4.5}, "sites": [["Pa", "2a", 0, 0, 0], ["I", "8h", 0.0743, 0.2705, 0], ["F", "2b", 0, 0, 0.5]], "relaxed_in": "r²SCAN+rVV10", "starting_structure": "a calculated one from the Alexandria database"}, "ground_state": {"method": "r²SCAN+rVV10", "program": "dft", "energy_above_hull_meV_per_atom": 27, "magnetic_order": "none"}, "notes_on_the_results": {"notes": ["Without the coupling, neither edge is a threefold level that lies clear of the other bands, so no split-off energy is given."]}, "run_times": {"this_property": ["r²SCAN single point, 2 runs (6 atoms): 7 s (45 k-points) and 11 s (160 k-points) on 4 vCPUs (Intel Xeon).", "r²SCAN single point with band energies, 3 runs (6 atoms, 45 k-points): from 15 s (bands at 43 k-points) to 26 s (bands at 61 k-points) on 4 vCPUs (Intel Xeon), summing to 59 s.", "r²SCAN+SOC single point with band energies (6 atoms, 45 k-points, with a search for the band edges over many further k-points): 14 s on 16 vCPUs (Intel Xeon).", "Together these used 8.9 vCPU-minutes."]}}